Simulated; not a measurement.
{"formula": "C10H12N2O5", "space_group": "P2_1", "property": "band gap", "method": {"name": "HSE06, without phonons or spin–orbit coupling, but for the values that name the coupling", "program": "dft", "known_error": "In our tests on crystals of molecules or rare-gas atoms, HSE06's gap was 2 to 4.6 eV narrower than our G₀W₀'s and 3.8 narrower than one measured band gap, though 0.3 above one edge of absorption."}, "notes": ["HSE06's band edges were sought on its k-mesh, at points where the ground state's bands lie at or near their edges, and where its own levels pointed to a narrower gap. So a place that symmetry doesn't fix is usually taken from those bands, and is only rough.", "Coordinates of k are in the reciprocal axes of the conventional cell."], "structure": {"cell": {"a": 8.416, "b": 7.417, "c": 8.69, "beta": 115}, "sites": [["C", "2a", 0.0499, 0, 0.2478], ["C", "2a", 0.0727, 0.2459, 0.4801], ["C", "2a", 0.089, 0.7195, 0.6702], ["C", "2a", 0.1948, 0.5908, 0.2627], ["C", "2a", 0.2148, 0.1433, 0.5075], ["C", "2a", 0.2322, 0.7812, 0.2281], ["C", "2a", 0.3303, 0.8076, 0.1149], ["C", "2a", 0.3386, 0.897, 0.3869], ["C", "2a", 0.3323, 0.1501, 0.0854], ["C", "2a", 0.4303, 0.9832, 0.1797], ["H", "2a", 0.0794, 0.3478, 0.5713], ["H", "2a", 0.122, 0.5926, 0.3412], ["H", "2a", 0.1171, 0.5211, 0.1438], ["H", "2a", 0.2051, 0.1648, 0.0899], ["H", "2a", 0.2366, 0.8166, -0.0179], ["H", "2a", 0.3162, 0.5167, 0.3306], ["H", "2a", 0.3389, 0.1518, 0.619], ["H", "2a", 0.3084, 0.134, 0.9519], ["H", "2a", 0.3967, 0.8242, 0.5073], ["H", "2a", 0.3982, 0.5518, 0.1094], ["H", "2a", 0.443, 0.4773, 0.8275], ["H", "2a", 0.4473, 0.7905, 0.8155], ["O", "2a", 0.0618, 0.8739, 0.1446], ["O", "2a", 0.2229, 0.809, 0.6967], ["O", "2a", 0.4276, 0.3095, 0.1554], ["O", "2a", 0.454, 0.6703, 0.1403], ["O", "2a", 0.4707, 0.9866, 0.3596], ["N", "2a", 0.0932, 0.5893, 0.7869], ["N", "2a", 0.2025, 0.0188, 0.3878]], "relaxed_in": "r²SCAN+rVV10", "starting_structure": "a measured one from the Crystallography Open Database"}, "values": {"band_gap_eV": 5.12, "gap_type": "indirect", "valence_top_at": "zone-boundary point k = (0.5, 0, −0.5)", "conduction_bottom_at": "Γ", "least_direct_gap_eV": 5.18, "least_direct_gap_at": "near k = (0.18, 0, 0.08)", "band_gap_with_spin_orbit_eV": 5.12}, "ground_state": {"method": "r²SCAN+rVV10", "program": "dft", "energy_above_hull_meV_per_atom": 240, "band_gap_eV": 4.11, "magnetic_order": "none"}, "notes_on_the_results": {"notes": ["Spin–orbit coupling doesn't change the gap in r²SCAN on this structure, and so is taken not to change HSE06's."]}, "run_times": {"this_property": ["HSE06 single point with band energies (58 atoms, 18 k-points, bands at 8 k-points): 64 s on 16 vCPUs (Intel Xeon).", "r²SCAN single point, 2 runs (58 atoms): 13 s (3×3×3 k-mesh) and 29 s (100 k-points) on 16 vCPUs (Intel Xeon).", "r²SCAN single point with band energies, 3 runs (58 atoms, 3×3×3 k-mesh): from 20 s (bands at 10 k-points) to 64 s (bands at 74 k-points) on 16 vCPUs (Intel Xeon), summing to 2.2 min.", "r²SCAN+SOC single point with band energies (58 atoms, 3×3×3 k-mesh, with a search for the band edges over many further k-points): 2.1 min on 16 vCPUs (Intel Xeon).", "Together these used 97 vCPU-minutes.", "Of these, the runs added for a study of the band edges with spin–orbit coupling (methods run: r²SCAN, r²SCAN+SOC) used 79 vCPU-minutes.", "A calculation may also rest on runs that weren't added for it."]}}